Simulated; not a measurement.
{"material": "amorphous Ge₃₉As₇Te₃₀Se₂₄", "family": "infrared chalcogenide glasses", "design": {"base": "Ge", "second": "As", "second_percent": 7, "third": "Te", "third_percent": 30, "fourth": "Se", "fourth_percent": 24}, "nominal_atomic_percent": {"As": 7.0, "Ge": 39.0, "Se": 24.0, "Te": 30.0}, "method": "One cell of this glass, which learned potentials quenched from the melt and DFT then relaxed. One cell's values scatter about the glass's. The melts were cooled under a load, which was chosen to bring six trial glasses near their measured densities. So fast a quench leaves more disorder than a real glass has, and the composition may really crystallise or unmix. VASP then calculated the cells in r²SCAN+rVV10 at one k-point, without spin. A cell counts as relaxed if no force is over 0.15 eV/Å. A learned potential proposes how the ions follow a strain or a field, and directions in which it slides are pinned. That can leave one cell's modulus a fifth too high. The moduli are Voigt's averages, an upper bound. Neighbours are counted within 0.4 Å of the sum of their covalent radii but not across four-membered rings, and their means are over the atoms. The mean bond length averages each kind of bond's median. The formation energy is from the elements' crystals and molecules, whose runs had their own cutoff and k-meshes, with no correction. The electrons' responses are plain r²SCAN's. The spectrum is of independent electrons on a finer mesh, with the empty bands raised by HSE06's shift. Tauc's line is fitted where α is 100,000 to 400,000 per cm. The index is at 1550 nm, from that spectrum alone. The index leaves out the defects' absorption, below the Tauc gap or under 0.25 eV in r²SCAN. A nearly gapless cell's index can be a fifth from the others'.", "check_against_measurements": {"summary": "Against measurements on chalcogenide films and glasses, this method's mean error, and its root-mean-square error in a change, were: density 3% low and 4% (32 cases, and 1 with no value); Young's modulus 14% low and 20% (32 cases); index 7% high and 11% (18 cases); dielectric constant κ 4% high and 24% (8 cases, and 2 with no value); Tauc gap 22% low and 29% (27 cases). Over amorphous materials of all sorts, they were 1% high and 2% for 50 bond lengths, and 1% high and 13% for 53 coordination numbers. Between like materials the Tauc gap did no better than predicting no change. There were too few cases to judge dielectric constant κ. No formation energy or thermal conductivity was compared.", "properties": {"density": {"bar": "met", "least_change_taken_as_resolved": "10%"}, "Young's modulus": {"bar": "missed, with an error in a change of 20%, against a bar of 13% and 44% for predicting no change", "least_change_taken_as_resolved": "22%"}, "refractive index": {"bar": "missed, with an error in a change of 11%, against a bar of 3.5% and 22% for predicting no change", "least_change_taken_as_resolved": "13%"}, "mean bond length": {"bar": "missed, with an error in a change of 2.7% among films, against a bar of 2% and 22% for predicting no change", "least_change_taken_as_resolved": "4%"}, "mean coordination number": {"bar": "missed, with an error in a change of 13% (15% among films), against a bar of 10% and 69% for predicting no change", "least_change_taken_as_resolved": "17%"}}, "failed": {"Tauc gap, between like materials": "an error in a change of 29%, against a bar of 9% and 24% for predicting no change"}}, "atoms_in_the_cell": {"As": 8, "Ge": 39, "Se": 24, "Te": 30}, "density_g_per_cm3": 5.086, "youngs_modulus_gpa": 28.276, "mean_coordination": 2.851, "mean_bond_length_angstrom": 2.54, "formation_energy_ev_per_atom": -0.044, "static_dielectric_constant": 17.219, "refractive_index": 3.527, "tauc_gap_ev": 1.008, "bulk_modulus_gpa": 19.264, "shear_modulus_gpa": 11.262, "electronic_dielectric_constant": 11.207, "hse06_gap_between_levels_at_gamma_ev": 1.059, "failures": [], "structure_from_the_learned_potential": {"cubic_cell_side_angstrom": 14.456, "positions_angstrom": {"As": [[14.327, 10.711, 3.698], [4.292, 2.833, 10.138], [13.822, 8.794, 2.15], [2.064, 9.709, 12.164], [10.618, 5.604, 4.864], [8.278, 7.477, 7.132], [13.929, 10.916, 7.706], [12.72, 9.828, 9.606]], "Ge": [[12.752, 6.315, 3.601], [5.616, 5.439, 3.501], [2.11, 5.359, 3.752], [1.862, 5.604, 12.384], [6.39, 7.088, 12.375], [7.962, 11.201, 12.934], [13.297, 0.991, 8.814], [2.115, 7.739, 13.66], [7.936, 11.371, 9.123], [14.402, 8.779, 11.169], [1.961, 1.109, 11.705], [0.76, 11.394, 13.396], [11.74, 4.458, 11.658], [2.467, 12.894, 5.364], [13.581, 9.478, 5.728], [9.098, 6.951, 3.446], [14.383, 12.69, 11.44], [8.35, 7.98, 14.413], [4.785, 10.178, 0.06], [13.684, 3.291, 1.245], [11.669, 1.18, 5.601], [4.711, 2.1, 4.902], [5.557, 13.617, 3.367], [5.267, 4.861, 9.229], [9.577, 0.275, 8.298], [8.766, 0.531, 2.236], [1.543, 12.808, 9.546], [9.971, 10.895, 2.348], [10.649, 3.772, 7.855], [7.979, 11.768, 0.889], [13.486, 10.034, 0.044], [0.057, 13.957, 2.121], [10.635, 7.43, 6.462], [4.623, 5.197, 6.892], [5.933, 12.892, 6.798], [11.313, 2.684, 0.841], [3.892, 3.952, 12.274], [12.157, 13.549, 1.406], [8.23, 3.229, 11.249]], "Se": [[12.241, 11.881, 10.857], [5.428, 11.685, 4.766], [7.52, 5.707, 2.132], [11.78, 13.867, 7.529], [0.965, 14.388, 7.884], [11.211, 9.586, 5.532], [5.832, 10.406, 12.245], [9.576, 9.491, 12.787], [6.896, 9.648, 1.38], [11.195, 0.531, 14.221], [2.184, 10.683, 4.149], [9.366, 1.984, 6.521], [7.554, 4.305, 9.099], [7.223, 0.594, 4.238], [12.951, 8.25, 13.057], [0.782, 1.528, 1.133], [10.281, 7.908, 1.598], [13.897, 4.078, 3.477], [3.406, 0.138, 3.57], [3.145, 2.078, 13.54], [6.502, 4.572, 5.546], [1.487, 7.842, 1.555], [14.16, 0.472, 12.173], [11.493, 11.492, 0.263]], "Te": [[1.706, 2.964, 9.851], [6.298, 4.397, 13.167], [10.682, 6.661, 10.592], [10.762, 2.28, 10.282], [4.128, 7.572, 3.977], [8.665, 8.83, 9.386], [0.021, 14.024, 4.713], [13.178, 3.048, 6.984], [12.392, 6.743, 8.31], [0.69, 6.458, 10.19], [2.58, 3.826, 6.086], [14.123, 4.368, 13.306], [8.717, 13.116, 11.154], [5.867, 13.32, 0.831], [4.554, 7.095, 10.313], [1.993, 10.563, 8.328], [4.586, 7.409, 0.011], [10.072, 4.358, 13.723], [3.982, 3.915, 2.24], [3.525, 13.62, 10.98], [10.65, 13.381, 3.533], [14.36, 6.97, 5.747], [4.321, 7.76, 6.734], [10.079, 2.747, 3.085], [1.993, 12.622, 0.845], [7.081, 0.826, 11.878], [7.808, 8.78, 4.865], [5.367, 11.262, 8.746], [5.0, 0.737, 7.355], [8.572, 12.545, 6.82]]}}, "structure_relaxed_by_dft": {"cubic_cell_side_angstrom": 14.405, "positions_angstrom": {"As": [[14.105, 10.711, 3.68], [4.368, 3.485, 10.797], [13.826, 8.702, 2.165], [2.003, 9.545, 12.159], [10.461, 5.594, 4.879], [8.158, 7.505, 7.125], [13.843, 10.816, 7.684], [12.685, 9.643, 9.577]], "Ge": [[12.67, 5.977, 3.614], [5.745, 5.359, 3.47], [2.18, 5.216, 3.531], [1.466, 5.347, 13.005], [6.909, 7.97, 11.28], [8.056, 11.284, 12.664], [12.902, 0.565, 9.121], [2.121, 7.64, 13.75], [7.742, 11.399, 8.85], [14.32, 8.566, 11.214], [2.267, 0.844, 11.722], [0.757, 11.22, 13.453], [12.111, 4.131, 11.43], [2.385, 12.881, 5.279], [13.503, 9.409, 5.676], [9.118, 7.065, 3.452], [14.382, 12.523, 11.526], [8.409, 8.022, 14.309], [4.771, 9.956, 14.155], [13.509, 3.217, 1.738], [11.708, 1.271, 5.681], [4.639, 2.014, 4.847], [5.396, 13.572, 3.055], [5.303, 5.102, 9.224], [9.336, 0.178, 8.071], [8.726, 0.343, 2.132], [1.569, 12.595, 9.662], [9.86, 10.904, 2.296], [10.476, 3.688, 8.042], [7.918, 11.889, 0.691], [13.377, 9.953, 0.118], [0.118, 14.03, 2.035], [10.568, 7.394, 6.499], [4.626, 5.105, 6.842], [5.762, 12.736, 6.395], [11.231, 2.638, 1.0], [3.899, 4.142, 13.303], [12.151, 13.54, 1.413], [8.017, 3.305, 10.992]], "Se": [[12.256, 11.761, 10.853], [5.258, 11.553, 4.343], [7.549, 5.902, 2.05], [11.568, 13.673, 7.373], [0.779, 14.351, 8.223], [11.117, 9.555, 5.579], [5.957, 10.294, 11.873], [9.62, 9.528, 12.654], [6.848, 9.733, 1.163], [11.119, 0.577, 14.179], [2.026, 10.663, 4.153], [9.305, 2.064, 6.468], [7.682, 5.107, 9.405], [7.101, 0.465, 4.07], [12.741, 8.222, 13.018], [0.763, 1.717, 1.071], [10.321, 8.125, 1.633], [13.496, 3.629, 4.063], [3.283, 0.192, 3.443], [3.434, 1.754, 13.578], [6.57, 4.484, 5.541], [1.744, 8.389, 1.609], [14.345, 0.423, 12.186], [11.43, 11.484, 0.27]], "Te": [[2.376, 2.333, 9.548], [7.879, 4.028, 13.457], [10.807, 6.3, 10.582], [10.304, 2.144, 10.481], [4.058, 7.329, 3.859], [8.771, 9.015, 9.293], [0.022, 14.124, 4.639], [13.077, 2.866, 7.6], [12.426, 6.682, 8.239], [0.64, 6.076, 10.595], [2.556, 3.781, 5.945], [13.739, 5.394, 0.273], [8.553, 13.048, 10.744], [5.78, 13.441, 0.509], [4.536, 7.488, 9.943], [1.954, 10.43, 8.289], [4.673, 7.282, 14.132], [10.646, 4.702, 13.768], [4.189, 3.768, 2.158], [3.67, 13.161, 11.086], [10.702, 13.33, 3.592], [14.327, 6.923, 5.637], [4.273, 7.674, 6.692], [9.532, 2.773, 2.879], [2.013, 12.582, 0.87], [6.14, 1.565, 10.671], [7.674, 8.782, 4.866], [5.229, 11.008, 8.299], [4.71, 0.523, 7.2], [8.4, 12.437, 6.5]]}}, "run_times": ["melt and quench on a learned NEP in LAMMPS, and an anneal on PET-MAD-S 1.6, 6 runs (99 to 101 atoms): 1,143 to 1,543 s each on 4 vCPUs (AMD EPYC).", "r²SCAN+rVV10 relaxation in VASP, 6 runs (99 to 101 atoms): 474 to 1,529 s each on 16 vCPUs (AMD EPYC).", "r²SCAN response to a field in VASP, 4 runs (99 to 101 atoms): 2,364 to 4,491 s each on 16 vCPUs (AMD EPYC).", "r²SCAN+rVV10 force constants in VASP, 4 runs (99 to 101 atoms): 542 to 998 s each on 16 vCPUs (AMD EPYC, Intel Xeon).", "r²SCAN+rVV10 elastic constants in VASP, 6 runs (99 to 101 atoms): 874 to 1,074 s each on 16 vCPUs (AMD EPYC).", "HSE06 levels in VASP, 4 runs (99 to 101 atoms): 194 to 304 s each on 16 vCPUs (AMD EPYC).", "r²SCAN optical spectrum in VASP, 4 runs (99 to 101 atoms): 551 to 875 s each on 16 vCPUs (AMD EPYC)."]}